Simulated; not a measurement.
{"formula": "CoPtSn4", "space_group": "P4/mmm", "property": "Bader charges", "method": {"name": "r²SCAN, with Bader's analysis of the density", "program": "our DFT code", "known_error": "In our tests on over 100 crystals, our DFT code's and VASP's mean charges of an element differed by 0.01 e in the median, and by about 0.3 e at most, in perchlorates, where our DFT code's match a calculation with all the electrons."}, "notes": ["A Bader charge is not an oxidation state: in a salt it's usually smaller, and in an alloy it also counts how the atoms share the space.", "Our own script averages the atoms' charges, and gives any maximum of the density on a bond between two like atoms of a non-metal or metalloid to those atoms.", "Electrons between the atoms, as in an electride, count as an atom's unless the density has a maximum there.", "The values leave out spin–orbit coupling.", "The remaining notes are on the crystal's structure and ground state.", "r²SCAN puts the magnetic metals Cr, Fe and Co too low in energy beside many of their compounds, so one that has been made can seem unstable, most of all where that element is among its competing phases. r²SCAN puts grey tin, the reference for Sn, about 0.1 eV per atom too far below white tin, the metal (against the real difference in Mehl et al., arXiv:2010.07168). So a metal's formation energy can be about 0.1 eV too high for each Sn atom, as our fit to measured intermetallics also finds, with a wide scatter. That changes its energy above the hull only where elemental Sn is a competing phase."], "values": {"mean_charges_e": {"Co": -0.5, "Pt": -1.31, "Sn": 0.45}, "mean_basin_volumes_Å3": {"Co": 15.3, "Pt": 24.2, "Sn": 21.5}}, "structure": {"cell": {"a": 4.438, "c": 6.372}, "sites": [["Co", "1a", 0, 0, 0], ["Pt", "1d", 0.5, 0.5, 0.5], ["Sn", "4i", 0, 0.5, 0.2375]], "relaxed_in": "r²SCAN", "starting_structure": "a calculated one from the Open Quantum Materials Database"}, "ground_state": {"method": "r²SCAN", "program": "our DFT code", "energy_above_hull_meV_per_atom": 22, "magnetic_order": "none"}, "notes_on_the_results": {"notes": ["The remaining notes are on the crystal's structure and ground state.", "Another structure of this formula, one built by analogy with a form of CoNiSi₄, in space group R-3m, lies 8 meV per atom below the crystal."]}, "run_times": {"this_property": ["Our DFT code, r²SCAN single point with Bader charges (6 atoms, 720 k-points): 16 s on 4 vCPUs (AMD EPYC)."]}}